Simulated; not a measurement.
{"formula": "Ca2Ti6O11N2", "space_group": "Cm", "property": "relaxed structure and formation energy", "method": {"name": "r²SCAN", "program": "dft", "known_error": "On oxides and halides in our tests, it missed measured formation enthalpies by 0.07 eV per atom and volumes by 1% on average. Its competing phases and elements may have used any of our builds. Put on one zero, their energies agreed within 0.13 meV per atom in nine of ten, but about one magnetic run in fifty ended in another state."}, "notes": ["The hull is built from a list of measured and predicted phases of these elements, in the same method. Most of those were relaxed by a learned potential and then loosely by DFT, which in a few left the potential's cell as it was.", "In our tests the cohesive energies of 22 transition metals missed by 0.4 eV per atom on average, and a compound carries its elements' errors in proportion.", "A label such as Ca1 counts that element's sites, in the structure's order.", "The gap in r²SCAN is typically 20 to 30% too narrow, by our tests."], "caution": "Some of these results are doubtful; see the notes after them.", "structure": {"cell": {"a": 14.83, "b": 3.759, "c": 9.346, "beta": 100.67}, "sites": [["Ca", "2a", 0, 0, 0], ["Ca", "2a", 0.0775, 0, 0.5565], ["Ti", "2a", 0.3097, 0, 1.0652], ["Ti", "2a", 0.364, 0, 0.396], ["Ti", "2a", 0.4071, 0, 0.7229], ["Ti", "2a", 0.6562, 0, 0.8992], ["Ti", "2a", 0.6907, 0, 0.2516], ["Ti", "2a", 0.7559, 0, 0.5687], ["O", "2a", 0.175, 0, 0.9337], ["O", "2a", 0.2331, 0, 0.2425], ["O", "2a", 0.3808, 0, 0.9273], ["O", "2a", 0.4073, 0, 0.2195], ["O", "2a", 0.469, 0, 0.5373], ["O", "2a", 0.5343, 0, 0.8268], ["O", "2a", 0.5942, 0, 0.1004], ["O", "2a", 0.6852, 0, 0.7164], ["O", "2a", 0.7761, 0, 1.0601], ["O", "2a", 0.8305, 0, 0.3934], ["O", "2a", 0.9002, 0, 0.73], ["N", "2a", 0.2953, 0, 0.5755], ["N", "2a", 0.6491, 0, 0.4253]], "relaxed_in": "r²SCAN", "before_relaxation": {"source": "a calculated one from the Materials Project", "space_group": "Cm", "cell": {"a": 14.922, "b": 3.785, "c": 9.316, "beta": 98.61}, "sites": [["Ca", "2a", 0, 0, 0], ["Ca", "2a", 0.0896, 0, 0.5098], ["Ti", "2a", 0.3141, 0, 0.9972], ["Ti", "2a", 0.379, 0, 0.3327], ["Ti", "2a", 0.4193, 0, 0.6617], ["Ti", "2a", 0.6601, 0, 0.8454], ["Ti", "2a", 0.7045, 0, 0.1972], ["Ti", "2a", 0.772, 0, 0.5134], ["O", "2a", 0.1824, 0, 0.8794], ["O", "2a", 0.2448, 0, 0.1816], ["O", "2a", 0.3882, 0, 0.8561], ["O", "2a", 0.4199, 0, 0.1398], ["O", "2a", 0.4844, 0, 0.4618], ["O", "2a", 0.5456, 0, 0.7527], ["O", "2a", 0.6035, 0, 0.0478], ["O", "2a", 0.7055, 0, 0.6674], ["O", "2a", 0.787, 0, 0.9954], ["O", "2a", 0.845, 0, 0.3218], ["O", "2a", 0.9119, 0, 0.6484], ["N", "2a", 0.3103, 0, 0.5083], ["N", "2a", 0.6643, 0, 0.3725]]}}, "values": {"formation_energy_eV_per_atom": -3.041, "energy_above_hull_meV_per_atom": 78, "cohesive_energy_eV_per_atom": 6.52, "band_gap_eV": 2.62, "gap_is_direct": false, "least_direct_gap_eV": 2.85, "density_g_per_cm3": 3.71, "volume_Å3_per_atom": 12.19, "magnetic_order": "none", "dimensions_of_bonding": 3, "is_polar": true, "nearest_neighbours_Å": {"Ti–O": 1.81, "Ti–N": 1.84, "Ca–O": 2.42}, "neighbours": {"Ca1": "10 O (8 at 2.42 to 2.78 and 2 at 3.27 Å) and 4 Ti (2 at 3.25 and 2 at 3.29 Å) [1 more O at 3.47 Å]", "Ca2": "4 O (2 at 2.46 and 2 at 2.73 Å) and 2 N at 2.58 Å [distorted CaO₄N₂ trigonal prism; 1 more N at 3.20 Å]", "Ti1 and Ti4": "6 O at 1.81 to 2.24 Å [TiO₆ octahedron, uneven bonds, angles 77 to 111°]", "Ti2": "5 O (4 at 1.85 to 1.94 and 1 at 2.19 Å) and 1 N at 2.12 Å [TiO₅N octahedron, uneven bonds, angles 78 to 104°]", "Ti3": "5 O at 1.88 to 2.11 Å and 1 N at 1.95 Å [TiO₅N octahedron, uneven bonds, angles 82 to 112°]", "Ti5": "5 O (3 at 1.82 to 1.99 and 2 at 2.24 to 2.38 Å) and 1 N at 1.84 Å [TiO₅N octahedron, uneven bonds, angles 76 to 110°]", "Ti6": "3 N (1 at 1.87 and 2 at 1.97 Å) and 3 O (1 at 1.88, 1 at 2.14 and 1 at 2.38 Å) [TiN₃O₃ octahedron, uneven bonds, angles 76 to 103°]", "O1": "3 Ti (2 at 1.92 and 1 at 2.14 Å) and 1 Ca at 2.78 Å", "O2 and O10": "4 Ti at 1.94 to 2.24 Å", "O3, O6 and O8": "2 Ti at 1.81 to 2.02 Å (156 to 172° apart) and 2 Ca at 2.58 to 2.73 Å", "O4": "2 Ti at 1.84 and 1.88 Å (110° apart) and 2 Ca at 3.27 Å", "O5 and O7": "2 Ti (1 at 1.82 to 1.85 and 1 at 2.11 to 2.24 Å) and 2 Ca at 2.42 to 2.46 Å", "O9": "4 Ti (2 at 1.94, 1 at 2.10 and 1 at 2.38 Å)", "O11": "3 Ti (2 at 1.88 and 1 at 2.38 Å, the nearest two 172° apart) and 1 Ca at 2.68 Å", "N1": "4 Ti (1 at 1.95, 2 at 1.97 and 1 at 2.12 Å)", "N2": "2 Ti at 1.84 and 1.87 Å (105° apart) and 2 Ca at 2.58 Å"}, "shortest_distances_of_other_pairs_Å": {"Ti–Ti": 2.94, "Ca–Ti": 3.23, "Ca–Ca": 3.76}, "lowest_mixture_of_other_formulas": [{"formula": "CaTi2O5", "space_group": "Pbam", "share_of_atoms": 0.762, "formation_energy_eV_per_atom": -3.408, "structure_is_by_analogy": true}, {"formula": "Ti8N9", "space_group": "P-1", "share_of_atoms": 0.152, "formation_energy_eV_per_atom": -1.872, "structure_is_from": "our own calculations"}, {"formula": "TiO2", "space_group": "I4_1/amd", "share_of_atoms": 0.071, "formation_energy_eV_per_atom": -3.326, "structure_is_from": "the Materials Project"}, {"formula": "N2", "space_group": "Pa-3", "share_of_atoms": 0.015, "formation_energy_eV_per_atom": -0.016, "structure_is_from": "the Materials Project"}], "energy_above_that_mixture_meV_per_atom": 78}, "notes_on_the_results": {"notes": ["DFT reaches this structure both by itself and after a learned potential has taken the relaxation's first steps. No distortion of lower symmetry was looked for, except any that an order of spins or orbitals brings, so the crystal may be unstable against one.", "The crystal's relaxation moved far from the starting structure.", "Through its 10 O, Ca1 shares faces with 2 Ca and 4 Ti, edges with 2 Ti, and corners with 6 Ti. Through its 4 O and 2 N, Ca2 shares faces with 2 Ca, edges with 2 Ti, and corners with 8 Ti. Through its 3 to 6 O and 0 to 3 N, each Ti shares faces with 0 to 2 Ca, edges with 0 to 2 Ca and 3 to 6 Ti, and corners with 1 to 4 Ca and 2 to 4 Ti (Ti–O/N–Ti 142 to 172°).", "The formation energy is relative to fcc Ca, ω-Ti (lower in r²SCAN than its usual form), O₂ molecules and N₂ molecules.", "Another structure of this formula, one from the Materials Project in space group Cm too but with its atoms arranged differently, lies 9 meV per atom below the crystal. That structure has a formation energy of −3.050 eV per atom and 12.2 Å³ per atom, and is listed with 21 atoms in its primitive cell. On its own mesh of k-points, that structure's gap is 2.1 eV in r²SCAN.", "The TiO₂ in the mixture lies 14 meV per atom below its usual form, which is in space group P4_2/mnm (COD 9001681).", "No moments survive from a start with parallel spins.", "The band gap is indirect, from a point near k = (0, 0.33, 0) to the zone-boundary point k = (1, 0, −0.5). The least direct gap lies at the zone-boundary point k = (1, 0, −0.5). Here k is in the reciprocal axes of the conventional cell."]}, "run_times": {"relaxation_and_ground_state": ["The learned potential PET-MAD, first guess at the structure, which DFT may not use (21 atoms): 17 s on 4 vCPUs (AMD EPYC).", "r²SCAN single point, 2 runs (21 atoms, spin-polarised): 60 s (40 k-points) and 64 s (48 k-points) on 4 vCPUs (Intel Xeon).", "r²SCAN single point (21 atoms, 150 k-points): 23 s on 16 vCPUs (Intel Xeon).", "r²SCAN relaxation, 2 runs (21 atoms): 21 s (36 k-points, 9 steps) and 32 s (48 k-points, 7 steps) on 16 vCPUs (Intel Xeon).", "r²SCAN single point with band energies (21 atoms, 36 k-points, bands at 89 k-points): 27 s on 16 vCPUs (Intel Xeon).", "r²SCAN single point with band energies, 2 runs (21 atoms, 36 k-points): 34 s (bands at 25 k-points) and 35 s (bands at 11 k-points) on 4 vCPUs (Intel Xeon).", "Together these used 41 vCPU-minutes."]}}